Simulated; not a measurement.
{"formula": "SiS2", "space_group": "Ibam", "property": "relaxed structure and ground state", "method": {"name": "rVV10", "program": "VASP 6.6.1", "in_general": "The crystal is relaxed with density functional theory in VASP, a plane-wave PAW code, using rVV10, a nonlocal van der Waals functional, with spin. DFT starts from a learned potential's guess (PET-MAD or PET-OMat) where that lies near the starting structure, and from the starting structure too where the guess goes far. A few collinear magnetic orders are tried wherever a moment survives, and the relaxation keeps the starting symmetry unless such an order lowers it. All this is at 0 K, for perfectly ordered crystals, without zero-point energy, spin–orbit coupling or a Hubbard U. VASP gives the energies, forces and stresses, and our own optimiser moves the atoms and the cell, with the stress corrected for the finite cutoff."}, "structure": {"cell": {"a": 5.475, "b": 9.491, "c": 5.599}, "sites": [["Si", "4a", 0, 0, 0.25], ["S", "8j", 0.2158, 0.12, 0]], "relaxed_in": "rVV10", "starting_structure": "a measured one from the Crystallography Open Database", "before_relaxation": {"space_group": "Ibam", "cell": {"a": 5.6, "b": 9.55, "c": 5.53}, "sites": [["Si", "4a", 0, 0, 0.25], ["S", "8j", 0.208, 0.119, 0]]}}, "values": {"volume_Å3_per_atom": 24.24, "density_g_per_cm3": 2.11, "formation_energy_eV_per_atom": -0.637, "band_gap_eV": 2.42, "least_direct_gap_eV": 2.76, "magnetic_order": "none"}, "measured": ["Measured at an unlisted temperature: a = 5.600 Å, b = 9.550 Å and c = 5.530 Å (Zintl and Loosen, Zeitschrift für Physikalische Chemie, 1935; COD 1010272). Cells that old were often given in kX units, and so may be 0.2% too short. The relaxed volume is 1.6% smaller. In the measured cell, the relaxed fractional coordinates put every atom within 0.05 Å of its measured place."], "notes_on_the_results": {"notes": ["Relaxed SiS₂: space group Ibam, 6 atoms in the primitive cell, 24.24 Å³ per atom, 2.11 g/cm³", "Neighbours: Si has 4 S at 2.16 Å [SiS₄ tetrahedron, angles 99 to 116°]. S has 2 Si at 2.16 Å (81° apart). The shortest Si–Si distance is 2.80 Å.", "The strongest bonds, judged by their lengths, form chains, and the shortest contact between those is S–S at 3.69 Å.", "Formation energy: −0.637 eV per atom, from Si (space group Fd-3m) and orthorhombic S₈ (space group Fddd).", "Magnetism: no moments survive from a start with parallel spins.", "Band gap (rVV10): 2.42 eV, indirect, from a point near k = (0.54, 0, 0) to the zone-boundary point k = (0, 1, 0). The least direct gap is 2.76 eV, at the zone-boundary point k = (0, 1, 0). Here k is in the reciprocal axes of the conventional cell."]}, "run_times": {"this_calculation": ["VASP, rVV10 single point (6 atoms, 32 k-points, spin-polarised, light settings): 27 s on 16 vCPUs (AMD EPYC).", "The learned potential PET-OMat, finite-difference Hessian to precondition DFT's relaxation, 3 runs (6 atoms): 8 to 9 s each on 4 vCPUs (AMD EPYC), summing to 26 s.", "VASP, rVV10 relaxation, 3 runs (6 atoms): from 41 s (32 k-points, 3 steps) to 1.8 min (32 k-points, 7 steps) on 16 vCPUs (AMD EPYC), summing to 3.5 min.", "VASP, rVV10 single point with band energies (6 atoms, 72 k-points, bands at 82 k-points): 43 s on 16 vCPUs (AMD EPYC).", "Together these used 76 vCPU-minutes."]}}